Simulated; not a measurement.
{"formula": "Ag2TeS", "space_group": "Cm", "property": "relaxed structure and formation energy", "method": {"name": "r²SCAN+rVV10", "program": "dft"}, "notes": ["A learned potential took the relaxation's first steps, and DFT finished it. No distortion of lower symmetry was looked for, except any that an order of spins or orbitals brings, so the crystal may be unstable against one.", "The hull is built from a list of measured and predicted phases of these elements, in the same method. Most of those were relaxed by a learned potential and then loosely by DFT, which in a few left the potential's cell as it was.", "In our tests the cohesive energies of 22 transition metals missed by 0.4 eV per atom on average, and a compound carries its elements' errors in proportion.", "The formation energy is relative to fcc Ag, trigonal Te and orthorhombic S₈.", "r²SCAN+rVV10 puts Cu's and Ag's filled d levels too high, so such a compound's gap is typically 0.6 to 1.1 eV too narrow, and can close.", "With spin–orbit coupling a gap in r²SCAN+rVV10 is usually too narrow, so it needn't be nearer the real one than the gap without."], "caution": "Some of these results are doubtful; see the notes after them.", "values": {"formation_energy_eV_per_atom": -0.033, "energy_above_hull_meV_per_atom": 50, "cohesive_energy_eV_per_atom": 3.01, "band_gap_eV": 0.17, "gap_is_direct": false, "least_direct_gap_eV": 0.81, "density_g_per_cm3": 6.69, "volume_Å3_per_atom": 23.31, "magnetic_order": "none", "formation_energy_with_spin_orbit_eV_per_atom": -0.029, "band_gap_with_spin_orbit_eV": 0.0, "states_at_fermi_level_with_spin_orbit_per_eV_per_atom": 0.005, "dimensions_of_bonding": 3, "is_polar": true, "nearest_neighbours_Å": {"Ag–S": 2.43, "Te–S": 2.48}, "neighbours": {"Ag": "2 S at 2.43 and 3.28 Å, 2 Te at 2.68 and 3.38 Å and 2 Ag at 2.85 Å [1 more Te at 3.54 Å]", "Te": "1 S at 2.48 Å and 4 Ag (2 at 2.68 and 2 at 3.38 Å)", "S": "4 Ag (2 at 2.43 and 2 at 3.28 Å) and 1 Te at 2.48 Å"}, "lowest_mixture_of_other_formulas": [{"formula": "Ag2Te", "space_group": "P2_1/c", "share_of_atoms": 0.5, "formation_energy_eV_per_atom": -0.081, "structure_is_from": "the Materials Project"}, {"formula": "Ag2TeS3", "space_group": "Cc", "share_of_atoms": 0.5, "formation_energy_eV_per_atom": -0.085, "structure_is_from": "the Materials Project"}], "energy_above_that_mixture_meV_per_atom": 50}, "structure": {"cell": {"a": 5.667, "b": 7.648, "c": 4.402, "beta": 102.27}, "sites": [["Ag", "4b", 0, 0.2316, 0], ["Te", "2a", 0.4855, 0, 0.6043], ["S", "2a", 0.0444, 0, 0.3871]], "relaxed_in": "r²SCAN+rVV10", "before_relaxation": {"source": "a calculated one from the Alexandria database", "space_group": "Cm", "cell": {"a": 5.868, "b": 7.601, "c": 4.695, "beta": 106.95}, "sites": [["Ag", "4b", 0, 0.2353, 0], ["Te", "2a", 0.4822, 0, 0.6119], ["S", "2a", 0.0439, 0, 0.3658]]}}, "notes_on_the_results": {"notes": ["The values with spin–orbit coupling rest on a further run, with no atom moved. All the others leave it out. The states at the Fermi level that it has with the coupling are averaged over about 0.1 eV, and the mesh of k-points doesn't resolve so few.", "With a gap as narrow as this crystal's, r²SCAN+rVV10 can put the wrong valley lowest, as it does in Ge.", "Another structure of this formula, one from Alexandria in space group Cmc2_1, lies 20 meV per atom above the crystal.", "No moments survive from a start with parallel spins.", "The band gap is indirect, from a point near k = (0.17, 0.98, 0.06) to the zone-boundary point k = (0, 1, 0.5). The least direct gap lies at the zone-boundary point k = (0, 1, 0.5). Here k is in the reciprocal axes of the conventional cell.", "With spin–orbit coupling any gap is at most 0.05 eV."], "on_the_method": {"known_error": "On compounds with a large volume per atom in our tests, it missed measured formation enthalpies by 0.06 eV per atom and volumes by 1.7% on average. Its competing phases and elements may have used any of our builds. Put on one zero, their energies agreed within 0.13 meV per atom in nine of ten, but about one magnetic run in fifty ended in another state."}}, "run_times": {"relaxation_and_ground_state": ["The learned potential PET-MAD, first guess at the structure, which DFT may not use (4 atoms): 10 s on 4 vCPUs (AMD EPYC).", "r²SCAN+rVV10 single point, 6 runs (4 atoms): from 8 s (96 k-points, spin-polarised) to 25 s (512 k-points) on 4 vCPUs, summing to 85 s.", "r²SCAN+rVV10 relaxation, 2 runs (4 atoms, 200 k-points): 18 s (2 steps) and 31 s (8 steps) on 4 vCPUs (Intel Xeon).", "r²SCAN+rVV10 single point with band energies (4 atoms, 240 k-points, bands at 378 k-points): 16 s on 16 vCPUs (Intel Xeon).", "r²SCAN+rVV10 single point with band energies, 2 runs (4 atoms, 240 k-points): 11 s (bands at 17 k-points) and 16 s (bands at 66 k-points) on 4 vCPUs.", "r²SCAN+rVV10+SOC single point with band energies, 2 runs (4 atoms, 150 k-points): 8 s (bands at 12 k-points) and 12 s (with a search for the band edges over many further k-points) on 16 vCPUs (Intel Xeon).", "r²SCAN+rVV10+SOC single point with density of states (4 atoms, 1,872 k-points): 2.5 min on 16 vCPUs (Intel Xeon).", "Together these used 61 vCPU-minutes."]}}